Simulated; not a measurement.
{"formula": "TiVO4", "space_group": "P2_1/c", "property": "surface energy and band edges", "of": {"face": "(1 1 -1)", "termination": "O, with TiVO2 at 1.28 Å beneath it as cut"}, "method": {"name": "r²SCAN+U (U = 1.4 eV on Ti and 1 eV on V) on a slab", "program": "dft", "known_error": "Magnets with a gap are untested, and on ten faces of other crystals ionisation energies were on average 0.8 eV too low in r²SCAN and 0.4 eV off in HSE06, and up to 1.7 and 1.1 too low. No slab in those tests had a U."}, "notes": ["The slab was started in the crystal's magnetic order, and no other was tried at the face.", "The band edges are the crystal's own, and leave out the face's states in the gap.", "The moments are sizes, for each element's outermost atoms, however deep those lie. Each is within a sphere whose radius is about 0.4 of its atom's shortest bond, so a change in that bond at the face changes the value by that alone.", "The cut breaks 5.3 Ti–O (1.95 Å) and 5.3 V–O (1.89 Å) bonds per nm², for the two new faces together.", "The slab is bare and stoichiometric. A learned potential (PET-OMat) chose its cut and starting positions, from which r²SCAN+U relaxed it, with its middle held. A reconstruction may have been missed.", "The remaining notes are on the crystal's structure and ground state.", "r²SCAN+U can choose the wrong magnetic order, or give one to a crystal that really has none.", "A U can give moments to a compound with one d electron that really has none, as it does the metal SrVO₃, and VO₂, whose ions really pair."], "caution": "Some of these results are doubtful; see the notes after them.", "structure": {"cell": {"a": 5.413, "b": 4.524, "c": 5.413, "beta": 113.52}, "sites": [["Ti", "2a", 0, 0, 0], ["V", "2d", 0.5, 0, 0.5], ["O", "4e", 0.1523, 0.1946, 0.3472], ["O", "4e", 0.3525, 0.705, 0.6488]], "relaxed_in": "r²SCAN+U (U = 1.4 eV on Ti and 1 eV on V)", "starting_structure": "a calculated one from the Alexandria database", "slab": {"atoms": 144, "thickness_A": 19.2, "surface_cell": {"a": 7.05, "b": 10.96, "gamma": 100.8}}}, "values": {"surface_energy_J_per_m2": 0.63, "ionisation_energy_eV": 6.85, "electron_affinity_eV": 6.05, "gap_at_face_eV": 0.24, "filled_surface_states_above_valence_top_eV": 0.55, "tensile_surface_stress_averaged_over_directions_N_per_m": 0.8, "outer_atoms_move_out_from_slab_middle_A": {"O": 0.01}, "moment_within_spheres_of_topmost_atoms_μB": {"V": 0.72}, "their_moment_within_spheres_in_the_crystal_μB": {"V": 0.82}}, "ground_state": {"method": "r²SCAN+U", "program": "dft", "energy_above_hull_meV_per_atom": 20, "magnetic_order": "antiferromagnetic"}, "notes_on_the_results": {"notes": ["The surface energy isn't converged with thickness, or else the two slabs' spins or orbitals are in different states: a thinner slab gives 0.48 J/m².", "A calculation of the band edges in HSE06 failed.", "The surface stress isn't converged with thickness: a thinner slab gives 2.0 N/m.", "In the slab's middle, the orbitals that have a U started from the crystal's own filling. Near its faces they went on from a thinner slab's, which had started from that too. The free atoms were slightly shaken. Some or all of the outer V ions ended in another filling than the crystal's. The outer ions' other fillings weren't searched, and one may lie lower.", "The remaining notes are on the crystal's structure and ground state.", "Another structure of this formula, one from Alexandria in space group C2/m, lies 15 meV per atom below the crystal."]}, "run_times": {"this_property": ["The learned potential PET-OMat, first guess at the structure, which DFT may not use (24 atoms): 7 s on 4 vCPUs (AMD EPYC).", "The learned potential PET-OMat, screening and relaxations of candidate slabs, 4 runs: from 73 s (at most 96 atoms, 1 face) to 6.5 min (at most 96 atoms, 10 faces) on 16 vCPUs (AMD EPYC), summing to 14 min.", "r²SCAN+U relaxation in a fixed cell, 9 runs (spin-polarised): from 1.8 min (24 atoms, 132 k-points, 8 steps) to 24 min (96 atoms, 12 k-points, cell with vacuum, 8 steps) on 16 vCPUs, summing to 1.9 h.", "r²SCAN+U single point, 12 runs (spin-polarised): from 24 s (24 atoms, 144 k-points) to 7.4 min (144 atoms, 12 k-points, cell with vacuum) on 16 vCPUs, summing to 38 min.", "r²SCAN+U single point with band energies, 4 runs (spin-polarised): from 27 s (24 atoms, 105 k-points, bands at 1 k-point) to 21 min (144 atoms, 12 k-points, bands at 17 k-points, cell with vacuum) on 16 vCPUs, summing to 45 min.", "r²SCAN+U single point with band energies (24 atoms, 32 k-points, bands at 1 k-point, spin-polarised): 34 s on 4 vCPUs (Intel Xeon).", "HSE06 single point with band energies (24 atoms, 32 k-points, bands at 5 k-points, spin-polarised): 93 s on 16 vCPUs (Intel Xeon).", "HSE06 single point, unfinished (96 atoms, 6 k-points, spin-polarised, cell with vacuum): 13 h on 32 vCPUs (Intel Xeon).", "HSE06 single point, unfinished (72 atoms, 6 k-points, spin-polarised, cell with vacuum): 20 h on 16 vCPUs (AMD EPYC).", "HSE06 single point (72 atoms, 8 k-points, spin-polarised, cell with vacuum): 76 min on 32 vCPUs (AMD EPYC).", "Together these used 818 vCPU-hours.", "These runs were for 3 cuts of its faces together."]}}